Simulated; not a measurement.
{"formula": "TbAsO4", "space_group": "I4_1/amd", "property": "effective masses", "method": {"name": "r²SCAN without spin–orbit coupling or phonons, as the bare bands' conductivity masses, averaged over each edge's carriers at 300 K", "program": "Our DFT code and BoltzTraP2 26.3.1"}, "notes": ["A carrier's mass is the harmonic mean over directions.", "The distance to the next band is the least at one k-point, among the states within 0.1 eV of the edge.", "Real 4f levels, which are left out, can lie within the gap, and then take the place of a band edge.", "The remaining notes are on the crystal's structure and ground state.", "Tb is calculated as trivalent, with its 4f electrons held in the core, so their moment and levels are left out. Its PAW file is pslibrary's, regenerated with an added f projector that was set by agreement with VASP.", "Tb's filled 4f level can really lie above the anions' bands, and narrow the gap greatly.", "The gap in r²SCAN is usually too narrow, unless a real 4f level lies inside it."], "caution": "Some of these results are doubtful; see the notes after them.", "structure": {"origin_choice": 2, "cell": {"a": 7.093, "c": 6.308}, "sites": [["Tb", "4a", 0, 0.75, 0.125], ["As", "4b", 0, 0.25, 0.375], ["O", "16h", 0, 0.069, 0.2015]], "relaxed_in": "r²SCAN", "starting_structure": "a measured one from the Crystallography Open Database"}, "values": {"electron_mass_mₑ": 0.47, "electron_masses_by_direction_mₑ": {"in the ab plane": 0.48, "along c": 0.45}, "electron_density_of_states_mass_mₑ": 0.46, "effective_density_of_conduction_states_at_300_K_per_cm3": 7.9e+18, "conduction_bottom_at": "Γ", "distance_to_the_next_conduction_band_eV": 1.9, "hole_mass_mₑ": 3.1, "hole_masses_by_direction_mₑ": {"in the ab plane": 2.5, "along c": 6.0}, "hole_density_of_states_mass_mₑ": 6.0, "effective_density_of_valence_states_at_300_K_per_cm3": 3.6e+20, "valence_top_at": "Γ", "distance_to_the_next_valence_band_eV": 0.0}, "ground_state": {"method": "r²SCAN", "program": "our DFT code", "energy_above_hull_meV_per_atom": 0, "magnetic_order_without_4f_moments": "none"}, "notes_on_the_results": {"notes": ["The remaining notes are on the crystal's structure and ground state.", "Learned potentials relaxed some other structures of this formula and put them higher, and DFT didn't calculate them, so one may still be lower."], "on_the_method": {"known_error": "We have no test on bands as narrow as its holes', whose masses depend strongly on the functional, and whose real carriers often hop as small polarons."}}, "run_times": {"this_property": ["Our DFT code, r²SCAN single point with band energies, 3 runs (12 atoms, 4×4×4 k-mesh): from 7 s (bands at 1 k-point) to 12 s (bands at 42 k-points) on 4 vCPUs (AMD EPYC), summing to 28 s.", "Our DFT code, r²SCAN single point with band energies, 4 runs (12 atoms, 4×4×4 k-mesh): from 7 s to 10 s (both of those: bands at 320 k-points) on 16 vCPUs (AMD EPYC), summing to 34 s.", "BoltzTraP2, band interpolation and Boltzmann transport (12 atoms, 8 bands, 521 irreducible k-points): 21 s on 4 vCPUs (Intel Xeon).", "Together these used 12 vCPU-minutes."]}}